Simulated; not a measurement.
{"formula": "Bi2NiRuO6", "space_group": "P2_1/c", "property": "orbital make-up of the electronic states", "method": {"name": "r²SCAN+U (U = 2.4 eV on Ni), with Löwdin's projections of the states", "program": "our DFT code", "known_error": "In our tests on eleven compounds of Cr to Ni, VASP's U, which acts on other orbitals than our DFT code's, gave the d states 1 to 9 points more of the valence edge, in one made the lowest empty state another band's, and moved the d states' centre up by up to 0.4 eV and the anion's p down by up to 0.6 in the five where those were compared, while another choice of orbitals often changes a share by 10 to 60% of itself."}, "notes": ["Our DFT code projects the states on free atoms' orbitals, made orthogonal by Löwdin's method, and our own script averages over energy, so counts and shares are approximate.", "A shell's centre is the mean energy of the middle 80% of its filled states, over all its element's atoms, and its marks are the means around their 10% and 90% points. Its count includes its share of the bonds, so a formally empty shell has one too.", "What a shell has below the lowest energy that is counted, as in the 2s bands of N, O and F, is left out, so its count can be short.", "Energies are from the valence-band top, and states are counted down to −12 eV, or −17 for Bi 6s. A shell may have gaps between its marks, so its centre is a mean and needn't be a level. Weight in a distant band can pull a mark far out, and the centre too.", "The U lowers the filled states of the shell that it acts on and raises the empty ones, so these figures depend on its size.", "The shares of the highest filled and the lowest empty state are means over any states that are degenerate with them. Those within 0.3 eV can differ, since a flatter band nearby can outweigh that state.", "The rest of the states lies in shells that aren't named, such as most elements' outer s, or in no orbital, as between the atoms. Most metals' empty p shells aren't projected on, so their neighbours' counts and shares take in part of that weight.", "These states are calculated without spin–orbit coupling, which would split Bi 6p.", "The remaining notes are on the crystal's structure and ground state.", "The magnetic orders were compared without spin–orbit coupling, which is strong on Ru, and can change which is lowest.", "r²SCAN+U can choose the wrong magnetic order, or give one to a crystal that really has none."], "caution": "The crystal's structure or ground state is in some doubt; see the notes after the results.", "values": {"filled_shells": {"Bi 6s": {"electrons_per_atom": 1.8, "centre_eV": -9.23, "lower_mark_eV": -11.1, "upper_mark_eV": -2.1}, "Bi 6p": {"electrons_per_atom": 1.3, "centre_eV": -4.84, "lower_mark_eV": -6.8, "upper_mark_eV": -1.6}, "Ni 3d": {"electrons_per_atom": 8.2, "centre_eV": -4.01, "lower_mark_eV": -6.5, "upper_mark_eV": -2.3}, "Ru 4d": {"electrons_per_atom": 6.0, "centre_eV": -3.38, "lower_mark_eV": -6.7, "upper_mark_eV": -0.2}, "O 2p": {"electrons_per_atom": 5.0, "centre_eV": -4.0, "lower_mark_eV": -6.7, "upper_mark_eV": -1.6}}, "shares_within_0.3_eV_of_the_valence_band_top_percent": {"Ru 4d": 60, "O 2p": 28, "Bi 6p": 7, "Bi 6s": 2, "Ni 3d": 1, "the rest": 1}, "shares_within_0.3_eV_of_the_conduction_band_bottom_percent": {"Ru 4d": 66, "O 2p": 25, "Bi 6p": 5, "Ni 3d": 1, "Bi 6s": 1, "the rest": 3}, "shares_of_the_highest_filled_state_percent": {"Ru 4d": 58, "O 2p": 30, "Bi 6p": 6, "Bi 6s": 3, "Ni 3d": 2, "the rest": 1}, "shares_of_the_lowest_empty_state_percent": {"Ru 4d": 71, "O 2p": 19, "Bi 6p": 7, "Ni 3d": 1, "the rest": 2}}, "structure": {"cell": {"a": 5.454, "b": 5.725, "c": 9.469, "beta": 123.71}, "sites": [["Bi", "4e", 0.2327, 0.0653, 0.7313], ["Ni", "2a", 0, 0, 0], ["Ru", "2d", 0.5, 0, 0.5], ["O", "4e", 0.1529, 0.0342, 0.2532], ["O", "4e", 0.1988, 0.6797, 0.0233], ["O", "4e", 0.3634, 0.22, 0.0538]], "relaxed_in": "r²SCAN+U (U = 2.4 eV on Ni)", "starting_structure": "a calculated one from the Alexandria database"}, "ground_state": {"method": "r²SCAN+U", "program": "our DFT code", "energy_above_hull_meV_per_atom": 37, "magnetic_order": "antiferromagnetic"}, "notes_on_the_results": {"notes": ["The remaining notes are on the crystal's structure and ground state.", "The ground state's band edges weren't searched for again with spin–orbit coupling, so its gap with that may be too wide.", "The crystal has moments on Ru, which has no U, and in our tests on such compounds the gap in r²SCAN+U was typically a third of HSE06's."]}, "run_times": {"this_property": ["Our DFT code, r²SCAN+U single point with density of states (40 atoms, 90 k-points, 400-point k-mesh for the density of states, spin-polarised): 10 min on 16 vCPUs (Intel Xeon)."]}}